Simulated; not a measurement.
{"formula": "ZrTi4Ir", "space_group": "C2/m", "property": "magnetic ground state among collinear orders", "method": {"name": "r²SCAN", "program": "dft", "known_error": "On metals with no moment on V to Ni or in an f shell in our tests, it told rightly whether a magnet has a net moment or is an antiferromagnet in 4 of 7, gave moments to 7 of 18 that have no magnetic order, and made weak magnets' moments several times too large. Its competing phases and elements may have used any of our builds. Put on one zero, their energies agreed within 0.13 meV per atom in nine of ten, but about one magnetic run in fifty ended in another state."}, "notes": ["The moments are spins alone, and a site's is that within a sphere whose radius is about 0.4 of its atom's shortest bond.", "A label such as Ti1 counts that element's sites, in the structure's order.", "The values with spin–orbit coupling rest on a further run, with no atom moved and the spins started along c. All the others leave it out."], "caution": "Some of these results are doubtful; see the notes after them.", "values": {"magnetic_order": "antiferromagnetic", "kind_of_order_is_decided_in_this_method": false, "net_moment_μB_per_formula_unit": 0.0, "site_moments_μB": {"Ti1": [0.26, -0.26], "Ti2": [0.28, -0.28]}, "with_spin_orbit": {"sizes_of_spin_moments_μB": {"Ti": 0.27}}, "without_it_on_the_same_k_points": {"sizes_of_spin_moments_μB": {"Ti": 0.27}}, "list_of_orders": [{"order": "the ground state's order (spins opposed in all of the Ti1–Ti1 pairs at 2.70 Å and all of the Ti1–Ti2 pairs at 3.11 Å)", "energy_meV_per_magnetic_atom": -1.7}, {"order": "spins opposed in all of the Ti1–Ti1 pairs at 2.70 Å and none of the Ti1–Ti2 pairs at 3.11 Å (0.2 μB on only half of the Ti)", "energy_meV_per_magnetic_atom": -0.3}, {"order": "no moments", "energy_meV_per_magnetic_atom": 0}]}, "structure": {"cell": {"a": 9.804, "b": 4.547, "c": 5.558, "beta": 123.14}, "sites": [["Zr", "2a", 0, 0, 0], ["Ti", "4i", 0.301, 0, 0.6578], ["Ti", "4i", 0.3436, 0, 0.186], ["Ir", "2c", 0, 0, 0.5]], "relaxed_in": "r²SCAN", "starting_structure": "a calculated one from the Alexandria database"}, "ground_state": {"method": "r²SCAN", "program": "dft", "energy_above_hull_meV_per_atom": 59}, "notes_on_the_results": {"notes": ["By their coarse meshes of k-points, the list's energies can be several meV off.", "The magnetic order is undecided, since the lowest states are too close to rank with confidence. The values are for one of them. Spins are opposed in all of the Ti1–Ti1 pairs at 2.71 Å and in none of the Ti1–Ti2 pairs at 2.73 Å. The spins form alternating (110) layers, 1.4 to 2.6 Å apart. DFT often gives a metal weak moments that the real one lacks, so this one's may not be real.", "This is the lowest state found from 13 collinear starts. The list's distances and energies, per Ti, are from rougher runs with fewer k-points, on the structure relaxed from parallel spins. With the two compared states relaxed and with the full k-points, this state lies 2.3 meV per Ti below the state without moments."]}}